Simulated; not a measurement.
{"material": "amorphous Nb₀.₆P₀.₄O₂.₅ on GaN", "family": "amorphous insulators on GaN and silicon carbide", "design": {"channel": "GaN", "host": "Nb", "guest": "P", "share": 0.4, "nitrogen": 0}, "what": "one periodic stack of amorphous Nb₀.₆P₀.₄O₂.₅ and GaN(0001), with two interfaces", "formula": "Ga120Nb18H18N120O84P12", "method": "Quenched from the melt with the learned potential PET-MAD, and partly relaxed in r²SCAN with the channel's inner planes held. The barriers use this stack's line-up, HSE06 edges for the channel, and dielectric-dependent PBE0 edges for the vibrating glass. The channel is two mirrored halves, whose backs are capped with hydrogen and face each other across a gap.", "check_against_measurements": {"summary": "Barriers for holes were compared with 18 photoemission values from three groups, mostly of simple oxides on GaN. A change of insulator within one group's values was 0.63 eV off, against 1.03 eV for predicting no change, but among the metal oxides alone it was hardly better than predicting no change. Barriers for electrons failed the same check (1.6 eV off, no better than no change), and oxynitrides, the interface's own dipole and the other properties are unchecked.", "properties": {"barrier for holes": {"bar": "missed, with an error in a change of 0.63 eV, where 0.5 was allowed and predicting no change gives 1.03", "least_change_taken_as_resolved": "0.65 eV"}}, "failed": {"barrier for electrons": "an error in a change of 1.63 eV, against a bar of 0.50 and 1.60 for predicting no change"}}, "known_limit": "Against 12 measured cases on GaN and SiC, ten of this method's conduction edges were within about 0.8 eV, as often high as low. MgO's was about 3 eV too low, and that of an oxide of Al and Ti 1.5 eV too high. So a change in the barrier for electrons between insulators was no better than predicting none.", "caveats": ["By our own rule, a cell is partly crystallised if its cations' strongest Bragg peak is over half a perfect crystal's. Glassy ones have 0.15 to 0.4 of it, and some lie between.", "The hybrid's gaps of these glasses can miss those of real films by about 2 eV either way. Silica's is 9.9 eV against a measured 8.9 (Afanas'ev and Stesmans, 2000), and MgO's barriers on GaN are 2.3 eV for holes and 0.1 for electrons, against a measured 1.2 and 2.8 (Supardan and colleagues, 2019)."], "quench_ps": 13.8, "partly_crystallised": false, "strongest_bragg_peak_of_the_cations": 0.271, "barriers_ev": {"electrons": 1.328, "holes": 1.278}, "r2scan_gap_at_one_k_point_ev": 2.322, "largest_force_left_ev_angstrom": 0.105, "structure_from_learned_potential": {"lattice_angstrom": [[9.567, 5.524, 0.0], [-9.567, 5.524, 0.0], [0.0, 0.0, 49.884]], "sites_fractional": [["Ga", 0.997, 0.4975, 0.5634], ["Ga", 0.164, 0.8339, 0.5603], ["Ga", 0.9978, 0.9973, 0.5625], ["Ga", 0.1647, 0.3332, 0.5618], ["Ga", 0.3205, 0.663, 0.5632], ["Ga", 0.3329, 0.1679, 0.5624], ["Ga", 0.5004, 0.4962, 0.5624], ["Ga", 0.6645, 0.8335, 0.5631], ["Ga", 0.4932, 0.9897, 0.5644], ["Ga", 0.6638, 0.327, 0.5595], ["Ga", 0.8342, 0.6633, 0.5608], ["Ga", 0.831, 0.1636, 0.5614], ["N", 0.1575, 0.6643, 0.5485], ["N", 0.3344, 0.0018, 0.55], ["N", 0.1644, 0.1652, 0.5503], ["N", 0.3348, 0.5013, 0.5502], ["N", 0.4931, 0.825, 0.5503], ["N", 0.4986, 0.3302, 0.5484], ["N", 0.6662, 0.6664, 0.551], ["N", 0.8325, 0.9982, 0.5498], ["N", 0.659, 0.1543, 0.5492], ["N", 0.831, 0.496, 0.5488], ["N", 0.9973, 0.8331, 0.5482], ["N", 0.9983, 0.3325, 0.5492], ["Ga", 0.1652, 0.6658, 0.51], ["Ga", 0.3347, 0.0009, 0.5106], ["Ga", 0.1664, 0.1664, 0.5107], ["Ga", 0.334, 0.5008, 0.5108], ["Ga", 0.4988, 0.8323, 0.511], ["Ga", 0.4996, 0.3328, 0.5098], ["Ga", 0.6664, 0.6668, 0.5108], ["Ga", 0.8335, 0.9998, 0.5105], ["Ga", 0.6651, 0.1638, 0.5103], ["Ga", 0.834, 0.4998, 0.51], ["Ga", 0.9999, 0.8337, 0.5098], ["Ga", 0.9999, 0.3338, 0.5104], ["N", 0.0, 0.5, 0.4976], ["N", 0.1667, 0.8333, 0.4976], ["N", 0.0, 0.0, 0.4976], ["N", 0.1667, 0.3333, 0.4976], ["N", 0.3333, 0.6667, 0.4976], ["N", 0.3333, 0.1667, 0.4976], ["N", 0.5, 0.5, 0.4976], ["N", 0.6667, 0.8333, 0.4976], ["N", 0.5, 0.0, 0.4976], ["N", 0.6667, 0.3333, 0.4976], ["N", 0.8333, 0.6667, 0.4976], ["N", 0.8333, 0.1667, 0.4976], ["Ga", 0.0, 0.5, 0.4583], ["Ga", 0.1667, 0.8333, 0.4583], ["Ga", 0.0, 0.0, 0.4583], ["Ga", 0.1667, 0.3333, 0.4583], ["Ga", 0.3333, 0.6667, 0.4583], ["Ga", 0.3333, 0.1667, 0.4583], ["Ga", 0.5, 0.5, 0.4583], ["Ga", 0.6667, 0.8333, 0.4583], ["Ga", 0.5, 0.0, 0.4583], ["Ga", 0.6667, 0.3333, 0.4583], ["Ga", 0.8333, 0.6667, 0.4583], ["Ga", 0.8333, 0.1667, 0.4583], ["N", 0.1667, 0.6667, 0.4455], ["N", 0.3333, 1.0, 0.4455], ["N", 0.1667, 0.1667, 0.4455], ["N", 0.3333, 0.5, 0.4455], ["N", 0.5, 0.8333, 0.4455], ["N", 0.5, 0.3333, 0.4455], ["N", 0.6667, 0.6667, 0.4455], ["N", 0.8333, 1.0, 0.4455], ["N", 0.6667, 0.1667, 0.4455], ["N", 0.8333, 0.5, 0.4455], ["N", 0.0, 0.8333, 0.4455], ["N", 1.0, 0.3333, 0.4455], ["Ga", 0.1667, 0.6667, 0.4063], ["Ga", 0.3333, 1.0, 0.4063], ["Ga", 0.1667, 0.1667, 0.4063], ["Ga", 0.3333, 0.5, 0.4063], ["Ga", 0.5, 0.8333, 0.4063], ["Ga", 0.5, 0.3333, 0.4063], ["Ga", 0.6667, 0.6667, 0.4063], ["Ga", 0.8333, 1.0, 0.4063], ["Ga", 0.6667, 0.1667, 0.4063], ["Ga", 0.8333, 0.5, 0.4063], ["Ga", 0.0, 0.8333, 0.4063], ["Ga", 1.0, 0.3333, 0.4063], ["N", 0.0, 0.5, 0.3934], ["N", 0.1667, 0.8333, 0.3934], ["N", 0.0, 0.0, 0.3934], ["N", 0.1667, 0.3333, 0.3934], ["N", 0.3333, 0.6667, 0.3934], ["N", 0.3333, 0.1667, 0.3934], ["N", 0.5, 0.5, 0.3934], ["N", 0.6667, 0.8333, 0.3934], ["N", 0.5, 0.0, 0.3934], ["N", 0.6667, 0.3333, 0.3934], ["N", 0.8333, 0.6667, 0.3934], ["N", 0.8333, 0.1667, 0.3934], ["Ga", 0.0, 0.5, 0.3542], ["Ga", 0.1667, 0.8333, 0.3542], ["Ga", 0.0, 0.0, 0.3542], ["Ga", 0.1667, 0.3333, 0.3542], ["Ga", 0.3333, 0.6667, 0.3542], ["Ga", 0.3333, 0.1667, 0.3542], ["Ga", 0.5, 0.5, 0.3542], ["Ga", 0.6667, 0.8333, 0.3542], ["Ga", 0.5, 0.0, 0.3542], ["Ga", 0.6667, 0.3333, 0.3542], ["Ga", 0.8333, 0.6667, 0.3542], ["Ga", 0.8333, 0.1667, 0.3542], ["N", 0.1667, 0.6667, 0.3414], ["N", 0.3333, 1.0, 0.3414], ["N", 0.1667, 0.1667, 0.3414], ["N", 0.3333, 0.5, 0.3414], ["N", 0.5, 0.8333, 0.3414], ["N", 0.5, 0.3333, 0.3414], ["N", 0.6667, 0.6667, 0.3414], ["N", 0.8333, 1.0, 0.3414], ["N", 0.6667, 0.1667, 0.3414], ["N", 0.8333, 0.5, 0.3414], ["N", 0.0, 0.8333, 0.3414], ["N", 1.0, 0.3333, 0.3414], ["H", 0.3333, 1.0, 0.3209], ["H", 0.1667, 0.1667, 0.3209], ["H", 0.3333, 0.5, 0.3209], ["H", 0.5, 0.8333, 0.3209], ["H", 0.6667, 0.6667, 0.3209], ["H", 0.6667, 0.1667, 0.3209], ["H", 0.8333, 0.5, 0.3209], ["H", 0.0, 0.8333, 0.3209], ["H", 1.0, 0.3333, 0.3209], ["Ga", 0.0009, 0.5016, 0.0029], ["Ga", 0.166, 0.8319, 0.9982], ["Ga", 0.9993, 0.0006, 0.9986], ["Ga", 0.1708, 0.3359, 0.0003], ["Ga", 0.3349, 0.667, 0.0024], ["Ga", 0.3416, 0.1669, 0.9995], ["Ga", 0.5016, 0.5026, 0.002], ["Ga", 0.6704, 0.8381, 0.9991], ["Ga", 0.4944, 0.9954, 0.0001], ["Ga", 0.6695, 0.338, 0.0002], ["Ga", 0.8352, 0.6683, 0.0024], ["Ga", 0.8343, 0.1681, 0.0005], ["N", 0.169, 0.6691, 0.0132], ["N", 0.3288, 0.9967, 0.0133], ["N", 0.1712, 0.1673, 0.0108], ["N", 0.334, 0.4999, 0.0148], ["N", 0.5026, 0.8344, 0.0128], ["N", 0.5032, 0.3367, 0.0131], ["N", 0.6683, 0.6708, 0.0127], ["N", 0.8358, 0.0028, 0.0135], ["N", 0.6642, 0.1665, 0.0115], ["N", 0.8338, 0.5005, 0.0152], ["N", 0.003, 0.837, 0.0124], ["N", 0.0029, 0.334, 0.0128], ["Ga", 0.1672, 0.668, 0.0523], ["Ga", 0.3321, 0.9992, 0.0519], ["Ga", 0.1674, 0.1663, 0.0511], ["Ga", 0.3331, 0.4996, 0.053], ["Ga", 0.5012, 0.834, 0.052], ["Ga", 0.5005, 0.3335, 0.0521], ["Ga", 0.6669, 0.6679, 0.0521], ["Ga", 0.8339, 0.0, 0.052], ["Ga", 0.6662, 0.1667, 0.0515], ["Ga", 0.8329, 0.4997, 0.0531], ["Ga", 0.0015, 0.8347, 0.0517], ["Ga", 0.0006, 0.333, 0.0522], ["N", 0.0, 0.5, 0.0649], ["N", 0.1667, 0.8333, 0.0649], ["N", 0.0, 0.0, 0.0649], ["N", 0.1667, 0.3333, 0.0649], ["N", 0.3333, 0.6667, 0.0649], ["N", 0.3333, 0.1667, 0.0649], ["N", 0.5, 0.5, 0.0649], ["N", 0.6667, 0.8333, 0.0649], ["N", 0.5, 0.0, 0.0649], ["N", 0.6667, 0.3333, 0.0649], ["N", 0.8333, 0.6667, 0.0649], ["N", 0.8333, 0.1667, 0.0649], ["Ga", 0.0, 0.5, 0.1041], ["Ga", 0.1667, 0.8333, 0.1041], ["Ga", 0.0, 0.0, 0.1041], ["Ga", 0.1667, 0.3333, 0.1041], ["Ga", 0.3333, 0.6667, 0.1041], ["Ga", 0.3333, 0.1667, 0.1041], ["Ga", 0.5, 0.5, 0.1041], ["Ga", 0.6667, 0.8333, 0.1041], ["Ga", 0.5, 0.0, 0.1041], ["Ga", 0.6667, 0.3333, 0.1041], ["Ga", 0.8333, 0.6667, 0.1041], ["Ga", 0.8333, 0.1667, 0.1041], ["N", 0.1667, 0.6667, 0.117], ["N", 0.3333, 1.0, 0.117], ["N", 0.1667, 0.1667, 0.117], ["N", 0.3333, 0.5, 0.117], ["N", 0.5, 0.8333, 0.117], ["N", 0.5, 0.3333, 0.117], ["N", 0.6667, 0.6667, 0.117], ["N", 0.8333, 1.0, 0.117], ["N", 0.6667, 0.1667, 0.117], ["N", 0.8333, 0.5, 0.117], ["N", 0.0, 0.8333, 0.117], ["N", 1.0, 0.3333, 0.117], ["Ga", 0.1667, 0.6667, 0.1562], ["Ga", 0.3333, 1.0, 0.1562], ["Ga", 0.1667, 0.1667, 0.1562], ["Ga", 0.3333, 0.5, 0.1562], ["Ga", 0.5, 0.8333, 0.1562], ["Ga", 0.5, 0.3333, 0.1562], ["Ga", 0.6667, 0.6667, 0.1562], ["Ga", 0.8333, 1.0, 0.1562], ["Ga", 0.6667, 0.1667, 0.1562], ["Ga", 0.8333, 0.5, 0.1562], ["Ga", 0.0, 0.8333, 0.1562], ["Ga", 1.0, 0.3333, 0.1562], ["N", 0.0, 0.5, 0.169], ["N", 0.1667, 0.8333, 0.169], ["N", 0.0, 0.0, 0.169], ["N", 0.1667, 0.3333, 0.169], ["N", 0.3333, 0.6667, 0.169], ["N", 0.3333, 0.1667, 0.169], ["N", 0.5, 0.5, 0.169], ["N", 0.6667, 0.8333, 0.169], ["N", 0.5, 0.0, 0.169], ["N", 0.6667, 0.3333, 0.169], ["N", 0.8333, 0.6667, 0.169], ["N", 0.8333, 0.1667, 0.169], ["Ga", 0.0, 0.5, 0.2083], ["Ga", 0.1667, 0.8333, 0.2083], ["Ga", 0.0, 0.0, 0.2083], ["Ga", 0.1667, 0.3333, 0.2083], ["Ga", 0.3333, 0.6667, 0.2083], ["Ga", 0.3333, 0.1667, 0.2083], ["Ga", 0.5, 0.5, 0.2083], ["Ga", 0.6667, 0.8333, 0.2083], ["Ga", 0.5, 0.0, 0.2083], ["Ga", 0.6667, 0.3333, 0.2083], ["Ga", 0.8333, 0.6667, 0.2083], ["Ga", 0.8333, 0.1667, 0.2083], ["N", 0.1667, 0.6667, 0.2211], ["N", 0.3333, 1.0, 0.2211], ["N", 0.1667, 0.1667, 0.2211], ["N", 0.3333, 0.5, 0.2211], ["N", 0.5, 0.8333, 0.2211], ["N", 0.5, 0.3333, 0.2211], ["N", 0.6667, 0.6667, 0.2211], ["N", 0.8333, 1.0, 0.2211], ["N", 0.6667, 0.1667, 0.2211], ["N", 0.8333, 0.5, 0.2211], ["N", 0.0, 0.8333, 0.2211], ["N", 1.0, 0.3333, 0.2211], ["H", 0.3333, 1.0, 0.2415], ["H", 0.1667, 0.1667, 0.2415], ["H", 0.3333, 0.5, 0.2415], ["H", 0.5, 0.8333, 0.2415], ["H", 0.6667, 0.6667, 0.2415], ["H", 0.6667, 0.1667, 0.2415], ["H", 0.8333, 0.5, 0.2415], ["H", 0.0, 0.8333, 0.2415], ["H", 1.0, 0.3333, 0.2415], ["Nb", 0.7751, 0.6885, 0.7282], ["O", 0.8777, 0.6715, 0.597], ["O", 0.8295, 0.2478, 0.8978], ["O", 0.2277, 0.6344, 0.5969], ["O", 0.2796, 0.0441, 0.876], ["Nb", 0.5704, 0.4223, 0.6994], ["P", 0.8468, 0.5176, 0.9555], ["O", 0.9763, 0.0026, 0.9621], ["O", 0.4807, 0.008, 0.887], ["O", 0.8357, 0.7728, 0.6445], ["O", 0.8908, 0.5518, 0.9259], ["O", 0.5783, 0.5364, 0.872], ["P", 0.275, 0.5544, 0.9018], ["O", 0.6651, 0.4374, 0.8271], ["O", 0.1098, 0.8123, 0.6441], ["O", 0.8495, 0.0769, 0.8639], ["P", 0.7155, 0.7134, 0.665], ["O", 0.1599, 0.3019, 0.7088], ["O", 0.2126, 0.1702, 0.8057], ["O", 0.1111, 0.1416, 0.6586], ["O", 0.7025, 0.6267, 0.7627], ["O", 0.6148, 0.0163, 0.6465], ["O", 0.1805, 0.3676, 0.5978], ["O", 0.3629, 0.5299, 0.9246], ["O", 0.982, 0.1306, 0.913], ["Nb", 0.2662, 0.5211, 0.6201], ["O", 0.6181, 0.7687, 0.6563], ["O", 0.6894, 0.205, 0.8578], ["O", 0.2121, 0.3757, 0.9633], ["O", 0.3515, 0.3753, 0.6341], ["O", 0.6854, 0.3053, 0.5955], ["Nb", 0.0952, 0.7091, 0.929], ["P", 0.8217, 0.3235, 0.8718], ["P", 0.8174, 0.3133, 0.6079], ["O", 0.9601, 0.7989, 0.7393], ["Nb", 0.6676, 0.0262, 0.8797], ["O", 0.9615, 0.3645, 0.8587], ["P", 0.4078, 0.0893, 0.894], ["O", 0.1317, 0.0701, 0.7269], ["O", 0.1448, 0.2095, 0.8609], ["Nb", 0.5963, 0.3885, 0.8613], ["O", 0.3884, 0.3123, 0.6839], ["Nb", 0.2247, 0.3058, 0.6699], ["O", 0.477, 0.5133, 0.9651], ["O", 0.3532, 0.7599, 0.6428], ["Nb", 0.96, 0.9636, 0.7544], ["O", 0.7919, 0.887, 0.7392], ["O", 0.1488, 0.8049, 0.9612], ["Nb", 0.5469, 0.6811, 0.8536], ["Nb", 0.9821, 0.8223, 0.6182], ["Nb", 0.0042, 0.223, 0.8815], ["O", 0.874, 0.6779, 0.806], ["Nb", 0.8393, 0.0243, 0.9439], ["O", 0.6078, 0.2449, 0.6837], ["P", 0.2408, 0.0588, 0.7925], ["O", 0.5766, 0.8694, 0.8587], ["O", 0.5024, 0.3776, 0.7799], ["O", 0.8821, 0.9452, 0.7907], ["O", 0.4643, 0.6131, 0.8242], ["O", 0.2247, 0.6502, 0.9135], ["Nb", 0.7133, 0.5055, 0.7897], ["O", 0.5036, 0.2473, 0.8923], ["P", 0.4221, 0.282, 0.7572], ["O", 0.6937, 0.8745, 0.963], ["P", 0.1532, 0.215, 0.7329], ["O", 0.6392, 0.5534, 0.6659], ["P", 0.3451, 0.5126, 0.9557], ["O", 0.7883, 0.4412, 0.8759], ["O", 0.109, 0.9425, 0.7802], ["O", 0.1664, 0.8629, 0.5968], ["O", 0.6776, 0.8791, 0.5994], ["O", 0.153, 0.4118, 0.8964], ["O", 0.978, 0.5126, 0.9664], ["O", 0.7673, 0.5306, 0.7122], ["O", 0.9489, 0.4504, 0.6002], ["O", 0.5316, 0.3058, 0.635], ["O", 0.7768, 0.7748, 0.6923], ["O", 0.0829, 0.8169, 0.9066], ["O", 0.4355, 0.9635, 0.9646], ["O", 0.5045, 0.2899, 0.7327], ["O", 0.4145, 0.272, 0.846], ["O", 0.787, 0.3, 0.6382], ["O", 0.8302, 0.1873, 0.5983], ["O", 0.2975, 0.3074, 0.7491], ["O", 0.3865, 0.0363, 0.6461], ["Nb", 0.2322, 0.1215, 0.8444], ["O", 0.6025, 0.1646, 0.9359], ["O", 0.1908, 0.4512, 0.6549], ["P", 0.4389, 0.3332, 0.6161], ["O", 0.8493, 0.1683, 0.9636], ["O", 0.8447, 0.6487, 0.9659], ["O", 0.0505, 0.9415, 0.8406], ["O", 0.7046, 0.9655, 0.9112], ["O", 0.0336, 0.1781, 0.7528], ["Nb", 0.2868, 0.8701, 0.6277], ["Nb", 0.896, 0.8424, 0.819], ["O", 0.9943, 0.9717, 0.5995], ["O", 0.4553, 0.6441, 0.6127], ["O", 0.3779, 0.6208, 0.8794], ["Nb", 0.5561, 0.8443, 0.6272], ["O", 0.792, 0.4236, 0.7756], ["O", 0.5286, 0.4572, 0.5977], ["O", 0.3462, 0.1999, 0.5996], ["O", 0.7431, 0.775, 0.8419], ["O", 0.3484, 0.0421, 0.9234], ["O", 0.4151, 0.1796, 0.9653], ["O", 0.7127, 0.3886, 0.9639], ["Nb", 0.5878, 0.1776, 0.6511], ["O", 0.3355, 0.639, 0.9656], ["P", 0.4631, 0.094, 0.9479], ["O", 0.3014, 0.0181, 0.8157], ["O", 0.3502, 0.1273, 0.7683], ["O", 0.4518, 0.9277, 0.6007], ["O", 0.5484, 0.55, 0.7167]]}, "structure_after_r2scan": {"lattice_angstrom": [[9.567, 5.524, 0.0], [-9.567, 5.524, 0.0], [0.0, 0.0, 49.884]], "sites_fractional": [["Ga", 0.9974, 0.4984, 0.5633], ["Ga", 0.1656, 0.8358, 0.5604], ["Ga", 0.9991, 0.9982, 0.5629], ["Ga", 0.1663, 0.3356, 0.5622], ["Ga", 0.3229, 0.6655, 0.5638], ["Ga", 0.3344, 0.1699, 0.5626], ["Ga", 0.5021, 0.4986, 0.5626], ["Ga", 0.666, 0.835, 0.5631], ["Ga", 0.4952, 0.9915, 0.5643], ["Ga", 0.6648, 0.3285, 0.5594], ["Ga", 0.8358, 0.6649, 0.5609], ["Ga", 0.8324, 0.165, 0.5615], ["N", 0.1591, 0.6654, 0.5488], ["N", 0.3362, 0.0039, 0.55], ["N", 0.1656, 0.1671, 0.5505], ["N", 0.3364, 0.5034, 0.5503], ["N", 0.4949, 0.8266, 0.5502], ["N", 0.4999, 0.3322, 0.5484], ["N", 0.6679, 0.668, 0.5509], ["N", 0.8343, 1.0, 0.5498], ["N", 0.6609, 0.1562, 0.5491], ["N", 0.8321, 0.4974, 0.5487], ["N", 0.999, 0.8347, 0.5483], ["N", 0.9997, 0.3339, 0.5493], ["Ga", 0.1654, 0.666, 0.5102], ["Ga", 0.335, 0.0014, 0.5107], ["Ga", 0.1663, 0.1667, 0.5109], ["Ga", 0.3341, 0.5012, 0.511], ["Ga", 0.4989, 0.8324, 0.511], ["Ga", 0.4996, 0.333, 0.5099], ["Ga", 0.6666, 0.6671, 0.5109], ["Ga", 0.8339, 0.0002, 0.5106], ["Ga", 0.6653, 0.164, 0.5103], ["Ga", 0.8341, 0.5001, 0.51], ["Ga", 0.0, 0.8339, 0.5099], ["Ga", 0.0001, 0.3339, 0.5104], ["N", 0.0, 0.5, 0.4976], ["N", 0.1667, 0.8333, 0.4976], ["N", 0.0, 0.0, 0.4976], ["N", 0.1667, 0.3333, 0.4976], ["N", 0.3333, 0.6667, 0.4976], ["N", 0.3333, 0.1667, 0.4976], ["N", 0.5, 0.5, 0.4976], ["N", 0.6667, 0.8333, 0.4976], ["N", 0.5, 0.0, 0.4976], ["N", 0.6667, 0.3333, 0.4976], ["N", 0.8333, 0.6667, 0.4976], ["N", 0.8333, 0.1667, 0.4976], ["Ga", 0.0, 0.5, 0.4583], ["Ga", 0.1667, 0.8333, 0.4583], ["Ga", 0.0, 0.0, 0.4583], ["Ga", 0.1667, 0.3333, 0.4583], ["Ga", 0.3333, 0.6667, 0.4583], ["Ga", 0.3333, 0.1667, 0.4583], ["Ga", 0.5, 0.5, 0.4583], ["Ga", 0.6667, 0.8333, 0.4583], ["Ga", 0.5, 0.0, 0.4583], ["Ga", 0.6667, 0.3333, 0.4583], ["Ga", 0.8333, 0.6667, 0.4583], ["Ga", 0.8333, 0.1667, 0.4583], ["N", 0.1667, 0.6667, 0.4455], ["N", 0.3333, 1.0, 0.4455], ["N", 0.1667, 0.1667, 0.4455], ["N", 0.3333, 0.5, 0.4455], ["N", 0.5, 0.8333, 0.4455], ["N", 0.5, 0.3333, 0.4455], ["N", 0.6667, 0.6667, 0.4455], ["N", 0.8333, 1.0, 0.4455], ["N", 0.6667, 0.1667, 0.4455], ["N", 0.8333, 0.5, 0.4455], ["N", 0.0, 0.8333, 0.4455], ["N", 1.0, 0.3333, 0.4455], ["Ga", 0.1667, 0.6667, 0.4063], ["Ga", 0.3333, 1.0, 0.4063], ["Ga", 0.1667, 0.1667, 0.4063], ["Ga", 0.3333, 0.5, 0.4063], ["Ga", 0.5, 0.8333, 0.4063], ["Ga", 0.5, 0.3333, 0.4063], ["Ga", 0.6667, 0.6667, 0.4063], ["Ga", 0.8333, 1.0, 0.4063], ["Ga", 0.6667, 0.1667, 0.4063], ["Ga", 0.8333, 0.5, 0.4063], ["Ga", 0.0, 0.8333, 0.4063], ["Ga", 1.0, 0.3333, 0.4063], ["N", 0.0, 0.5, 0.3934], ["N", 0.1667, 0.8333, 0.3934], ["N", 0.0, 0.0, 0.3934], ["N", 0.1667, 0.3333, 0.3934], ["N", 0.3333, 0.6667, 0.3934], ["N", 0.3333, 0.1667, 0.3934], ["N", 0.5, 0.5, 0.3934], ["N", 0.6667, 0.8333, 0.3934], ["N", 0.5, 0.0, 0.3934], ["N", 0.6667, 0.3333, 0.3934], ["N", 0.8333, 0.6667, 0.3934], ["N", 0.8333, 0.1667, 0.3934], ["Ga", 0.0, 0.5, 0.3542], ["Ga", 0.1667, 0.8333, 0.3542], ["Ga", 0.0, 0.0, 0.3542], ["Ga", 0.1667, 0.3333, 0.3542], ["Ga", 0.3333, 0.6667, 0.3542], ["Ga", 0.3333, 0.1667, 0.3542], ["Ga", 0.5, 0.5, 0.3542], ["Ga", 0.6667, 0.8333, 0.3542], ["Ga", 0.5, 0.0, 0.3542], ["Ga", 0.6667, 0.3333, 0.3542], ["Ga", 0.8333, 0.6667, 0.3542], ["Ga", 0.8333, 0.1667, 0.3542], ["N", 0.1667, 0.6667, 0.3414], ["N", 0.3333, 1.0, 0.3414], ["N", 0.1667, 0.1667, 0.3414], ["N", 0.3333, 0.5, 0.3414], ["N", 0.5, 0.8333, 0.3414], ["N", 0.5, 0.3333, 0.3414], ["N", 0.6667, 0.6667, 0.3414], ["N", 0.8333, 1.0, 0.3414], ["N", 0.6667, 0.1667, 0.3414], ["N", 0.8333, 0.5, 0.3414], ["N", 0.0, 0.8333, 0.3414], ["N", 1.0, 0.3333, 0.3414], ["H", 0.3333, 1.0, 0.3209], ["H", 0.1667, 0.1667, 0.3209], ["H", 0.3333, 0.5, 0.3209], ["H", 0.5, 0.8333, 0.3209], ["H", 0.6667, 0.6667, 0.3209], ["H", 0.6667, 0.1667, 0.3209], ["H", 0.8333, 0.5, 0.3209], ["H", 0.0, 0.8333, 0.3209], ["H", 1.0, 0.3333, 0.3209], ["Ga", 0.0004, 0.5018, 0.0024], ["Ga", 0.1662, 0.8318, 0.998], ["Ga", 0.999, 0.0001, 0.9985], ["Ga", 0.1704, 0.3357, 0.0002], ["Ga", 0.3348, 0.667, 0.0021], ["Ga", 0.3412, 0.1662, 0.9995], ["Ga", 0.501, 0.5024, 0.0016], ["Ga", 0.67, 0.8376, 0.9991], ["Ga", 0.4948, 0.9954, 0.0003], ["Ga", 0.669, 0.3378, 0.0002], ["Ga", 0.8349, 0.6684, 0.0023], ["Ga", 0.8339, 0.1673, 0.0], ["N", 0.1686, 0.6686, 0.013], ["N", 0.329, 0.9965, 0.0133], ["N", 0.1712, 0.1673, 0.0107], ["N", 0.3339, 0.5001, 0.0147], ["N", 0.5022, 0.834, 0.0128], ["N", 0.5028, 0.3366, 0.013], ["N", 0.6678, 0.6701, 0.0127], ["N", 0.8358, 0.0028, 0.0135], ["N", 0.6646, 0.1669, 0.0115], ["N", 0.8338, 0.5006, 0.015], ["N", 0.003, 0.8365, 0.0123], ["N", 0.0024, 0.3341, 0.0124], ["Ga", 0.1671, 0.6679, 0.0521], ["Ga", 0.332, 0.9991, 0.0519], ["Ga", 0.1672, 0.1663, 0.0511], ["Ga", 0.3331, 0.4998, 0.0529], ["Ga", 0.501, 0.8339, 0.052], ["Ga", 0.5004, 0.3337, 0.0521], ["Ga", 0.6668, 0.6677, 0.052], ["Ga", 0.8338, 0.0001, 0.0519], ["Ga", 0.6663, 0.1667, 0.0515], ["Ga", 0.833, 0.4999, 0.053], ["Ga", 0.0015, 0.8347, 0.0516], ["Ga", 0.0004, 0.3331, 0.052], ["N", 0.0, 0.5, 0.0649], ["N", 0.1667, 0.8333, 0.0649], ["N", 0.0, 0.0, 0.0649], ["N", 0.1667, 0.3333, 0.0649], ["N", 0.3333, 0.6667, 0.0649], ["N", 0.3333, 0.1667, 0.0649], ["N", 0.5, 0.5, 0.0649], ["N", 0.6667, 0.8333, 0.0649], ["N", 0.5, 0.0, 0.0649], ["N", 0.6667, 0.3333, 0.0649], ["N", 0.8333, 0.6667, 0.0649], ["N", 0.8333, 0.1667, 0.0649], ["Ga", 0.0, 0.5, 0.1041], ["Ga", 0.1667, 0.8333, 0.1041], ["Ga", 0.0, 0.0, 0.1041], ["Ga", 0.1667, 0.3333, 0.1041], ["Ga", 0.3333, 0.6667, 0.1041], ["Ga", 0.3333, 0.1667, 0.1041], ["Ga", 0.5, 0.5, 0.1041], ["Ga", 0.6667, 0.8333, 0.1041], ["Ga", 0.5, 0.0, 0.1041], ["Ga", 0.6667, 0.3333, 0.1041], ["Ga", 0.8333, 0.6667, 0.1041], ["Ga", 0.8333, 0.1667, 0.1041], ["N", 0.1667, 0.6667, 0.117], ["N", 0.3333, 1.0, 0.117], ["N", 0.1667, 0.1667, 0.117], ["N", 0.3333, 0.5, 0.117], ["N", 0.5, 0.8333, 0.117], ["N", 0.5, 0.3333, 0.117], ["N", 0.6667, 0.6667, 0.117], ["N", 0.8333, 1.0, 0.117], ["N", 0.6667, 0.1667, 0.117], ["N", 0.8333, 0.5, 0.117], ["N", 0.0, 0.8333, 0.117], ["N", 1.0, 0.3333, 0.117], ["Ga", 0.1667, 0.6667, 0.1562], ["Ga", 0.3333, 1.0, 0.1562], ["Ga", 0.1667, 0.1667, 0.1562], ["Ga", 0.3333, 0.5, 0.1562], ["Ga", 0.5, 0.8333, 0.1562], ["Ga", 0.5, 0.3333, 0.1562], ["Ga", 0.6667, 0.6667, 0.1562], ["Ga", 0.8333, 1.0, 0.1562], ["Ga", 0.6667, 0.1667, 0.1562], ["Ga", 0.8333, 0.5, 0.1562], ["Ga", 0.0, 0.8333, 0.1562], ["Ga", 1.0, 0.3333, 0.1562], ["N", 0.0, 0.5, 0.169], ["N", 0.1667, 0.8333, 0.169], ["N", 0.0, 0.0, 0.169], ["N", 0.1667, 0.3333, 0.169], ["N", 0.3333, 0.6667, 0.169], ["N", 0.3333, 0.1667, 0.169], ["N", 0.5, 0.5, 0.169], ["N", 0.6667, 0.8333, 0.169], ["N", 0.5, 0.0, 0.169], ["N", 0.6667, 0.3333, 0.169], ["N", 0.8333, 0.6667, 0.169], ["N", 0.8333, 0.1667, 0.169], ["Ga", 0.0, 0.5, 0.2083], ["Ga", 0.1667, 0.8333, 0.2083], ["Ga", 0.0, 0.0, 0.2083], ["Ga", 0.1667, 0.3333, 0.2083], ["Ga", 0.3333, 0.6667, 0.2083], ["Ga", 0.3333, 0.1667, 0.2083], ["Ga", 0.5, 0.5, 0.2083], ["Ga", 0.6667, 0.8333, 0.2083], ["Ga", 0.5, 0.0, 0.2083], ["Ga", 0.6667, 0.3333, 0.2083], ["Ga", 0.8333, 0.6667, 0.2083], ["Ga", 0.8333, 0.1667, 0.2083], ["N", 0.1667, 0.6667, 0.2211], ["N", 0.3333, 1.0, 0.2211], ["N", 0.1667, 0.1667, 0.2211], ["N", 0.3333, 0.5, 0.2211], ["N", 0.5, 0.8333, 0.2211], ["N", 0.5, 0.3333, 0.2211], ["N", 0.6667, 0.6667, 0.2211], ["N", 0.8333, 1.0, 0.2211], ["N", 0.6667, 0.1667, 0.2211], ["N", 0.8333, 0.5, 0.2211], ["N", 0.0, 0.8333, 0.2211], ["N", 1.0, 0.3333, 0.2211], ["H", 0.3333, 1.0, 0.2415], ["H", 0.1667, 0.1667, 0.2415], ["H", 0.3333, 0.5, 0.2415], ["H", 0.5, 0.8333, 0.2415], ["H", 0.6667, 0.6667, 0.2415], ["H", 0.6667, 0.1667, 0.2415], ["H", 0.8333, 0.5, 0.2415], ["H", 0.0, 0.8333, 0.2415], ["H", 1.0, 0.3333, 0.2415], ["Nb", 0.7754, 0.6829, 0.7287], ["O", 0.8815, 0.6735, 0.5968], ["O", 0.8221, 0.2282, 0.8971], ["O", 0.2342, 0.6456, 0.5979], ["O", 0.2826, 0.0267, 0.8759], ["Nb", 0.5715, 0.4197, 0.6998], ["P", 0.8422, 0.5173, 0.9552], ["O", 0.9745, 0.9986, 0.9621], ["O", 0.4818, 0.9914, 0.8888], ["O", 0.8428, 0.7693, 0.6452], ["O", 0.8838, 0.5503, 0.9256], ["O", 0.565, 0.5205, 0.8724], ["P", 0.2659, 0.5442, 0.9015], ["O", 0.6602, 0.4247, 0.827], ["O", 0.1145, 0.8053, 0.6435], ["O", 0.8495, 0.0557, 0.8638], ["P", 0.7208, 0.7118, 0.6653], ["O", 0.1596, 0.2948, 0.7092], ["O", 0.2081, 0.1538, 0.8061], ["O", 0.1138, 0.1504, 0.6575], ["O", 0.7079, 0.6169, 0.7632], ["O", 0.6206, 0.02, 0.646], ["O", 0.1832, 0.3769, 0.598], ["O", 0.3579, 0.525, 0.9243], ["O", 0.9784, 0.1195, 0.9131], ["Nb", 0.2747, 0.5293, 0.6205], ["O", 0.627, 0.7701, 0.6556], ["O", 0.6855, 0.1798, 0.8565], ["O", 0.2094, 0.3745, 0.9632], ["O", 0.357, 0.3828, 0.6341], ["O", 0.6865, 0.3065, 0.5953], ["Nb", 0.0903, 0.7038, 0.9294], ["P", 0.8135, 0.3012, 0.8709], ["P", 0.8188, 0.3159, 0.608], ["O", 0.9621, 0.7934, 0.7392], ["Nb", 0.6676, 0.0078, 0.879], ["O", 0.9541, 0.3423, 0.8579], ["P", 0.4102, 0.0751, 0.8942], ["O", 0.1336, 0.0636, 0.7269], ["O", 0.1416, 0.1904, 0.8616], ["Nb", 0.5879, 0.3761, 0.8611], ["O", 0.3916, 0.3144, 0.6835], ["Nb", 0.2276, 0.311, 0.6701], ["O", 0.4744, 0.5113, 0.9648], ["O", 0.3643, 0.7614, 0.6428], ["Nb", 0.9619, 0.9551, 0.7549], ["O", 0.7928, 0.8789, 0.7399], ["O", 0.1488, 0.8055, 0.9612], ["Nb", 0.5338, 0.6619, 0.8529], ["Nb", 0.9872, 0.8218, 0.6183], ["Nb", 0.0014, 0.2083, 0.8813], ["O", 0.8791, 0.6621, 0.8058], ["Nb", 0.8355, 0.0179, 0.944], ["O", 0.6067, 0.2424, 0.6838], ["P", 0.2416, 0.0471, 0.7926], ["O", 0.5721, 0.8529, 0.8575], ["O", 0.5008, 0.3737, 0.7801], ["O", 0.8826, 0.9255, 0.7912], ["O", 0.4477, 0.591, 0.8239], ["O", 0.2126, 0.6373, 0.9131], ["Nb", 0.7137, 0.4918, 0.79], ["O", 0.5059, 0.2325, 0.8915], ["P", 0.4209, 0.2758, 0.7578], ["O", 0.69, 0.8682, 0.9631], ["P", 0.1519, 0.2067, 0.7332], ["O", 0.6408, 0.5521, 0.666], ["P", 0.3426, 0.5108, 0.9554], ["O", 0.78, 0.4186, 0.8745], ["O", 0.1142, 0.9321, 0.7792], ["O", 0.1712, 0.8676, 0.5966], ["O", 0.6844, 0.882, 0.5991], ["O", 0.1472, 0.3996, 0.8962], ["O", 0.9739, 0.5123, 0.9658], ["O", 0.7688, 0.5273, 0.7115], ["O", 0.95, 0.4532, 0.6], ["O", 0.5325, 0.306, 0.6349], ["O", 0.7797, 0.7726, 0.6927], ["O", 0.084, 0.8126, 0.9065], ["O", 0.4386, 0.9627, 0.9648], ["O", 0.5022, 0.285, 0.7329], ["O", 0.4095, 0.2559, 0.8461], ["O", 0.7886, 0.3041, 0.6381], ["O", 0.8329, 0.1907, 0.5984], ["O", 0.2947, 0.2986, 0.7498], ["O", 0.3896, 0.0349, 0.6448], ["Nb", 0.2267, 0.1005, 0.8449], ["O", 0.6038, 0.1653, 0.9365], ["O", 0.2007, 0.4605, 0.6553], ["P", 0.4421, 0.3378, 0.6162], ["O", 0.8449, 0.1633, 0.9632], ["O", 0.8412, 0.6486, 0.9657], ["O", 0.0468, 0.923, 0.8411], ["O", 0.7045, 0.9501, 0.911], ["O", 0.0313, 0.1687, 0.7529], ["Nb", 0.2912, 0.8663, 0.6271], ["Nb", 0.8906, 0.8205, 0.8197], ["O", 0.9962, 0.9704, 0.5998], ["O", 0.4616, 0.6487, 0.6111], ["O", 0.3662, 0.6097, 0.8787], ["Nb", 0.5648, 0.8486, 0.6273], ["O", 0.7807, 0.4011, 0.7749], ["O", 0.534, 0.4602, 0.5976], ["O", 0.3465, 0.2058, 0.5996], ["O", 0.7302, 0.7485, 0.8401], ["O", 0.3499, 0.0373, 0.9237], ["O", 0.4125, 0.1761, 0.9652], ["O", 0.7083, 0.3889, 0.9639], ["Nb", 0.5891, 0.1785, 0.6511], ["O", 0.3338, 0.6379, 0.9652], ["P", 0.464, 0.0924, 0.9482], ["O", 0.3016, 0.0042, 0.8156], ["O", 0.3539, 0.1218, 0.769], ["O", 0.4573, 0.9293, 0.6003], ["O", 0.5517, 0.5484, 0.7175]]}, "definitions": "The barrier for holes is the channel's valence edge less the insulator's, and that for electrons is the insulator's conduction edge less the channel's. By our own rule, the glass's valence edge passes over one filled level for every 20 anions, which in oxides usually puts it 0.2 to 0.7 eV under the highest, and with nitrogen can put it further. Its conduction edge passes over up to as many empty levels that are spread over fewer than ten atoms.", "run_times": ["r²SCAN and HSE06 on the channel's crystal (4 atoms): 11 s on 16 vCPUs (Intel Xeon).", "melt, quench and vibrations of the glass with PET-MAD, 6 runs (105 atoms): 1,366 to 2,475 s each on 4 vCPUs (AMD EPYC).", "r²SCAN relaxation of the glass in the DFT code, 6 runs (105 atoms): 176 to 1,262 s each on 16 vCPUs (AMD EPYC, Intel Xeon).", "levels of the glass in the DFT code, once with HSE06 and twice with dielectric-dependent PBE0, 6 runs (105 atoms): 277 to 709 s each on 16 vCPUs (AMD EPYC, Intel Xeon).", "melt and quench of the insulator on the channel with PET-MAD, 10 runs (282 atoms): 1,297 to 1,551 s each on 16 vCPUs (AMD EPYC).", "r²SCAN relaxation of the stack in the DFT code, 10 runs (372 atoms): 467 to 1,531 s each on 16 vCPUs (Intel Xeon)."]}